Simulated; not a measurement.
{"material": "amorphous SiO₂/largely crystalline HfO₂ with an oxide layer of 50% Mo and 50% Y", "family": "dipole layers between amorphous silica and largely crystalline hafnia", "design": {"dopant": "Y", "codopant": "Mo", "share": 50}, "added_cations_1e14_per_cm2": {"Mo": 3.63, "Y": 3.63}, "method": "Learned potentials made this structure. NEP89 quenched the two films, and PET-MAD relaxed them, and then, with every mass set to 25 u, melted the middle of the stack at 5000 K, held it at 3200 K for 4.5 ps, cooled it to 1400 K in 9 ps and then to 100 K, and relaxed it. r²SCAN at 500 eV (PAW, Γ point, dipole correction) then relaxed it for up to 12 steps, towards 0.12 eV/Å. Atoms tagged 0 stayed where the potentials put them, and those tagged 2 moved as one body. The undoped stacks' and crystalline oxides' values were calculated beforehand in the DFT code, with the same PAW files. A threshold shift is the vacuum step of a blank, which is the same stack with a layer of HfO₂, less this stack's.", "check_against_measurements": "This method missed its check: for six elements, differences between mean shifts were 0.32 V off, where 0.25 was allowed and predicting no change gives 0.44. That supports a large change's direction, and not its size. The other quantities are unchecked. No measured shift was compared for Mo. Measured with Y alone, in other stacks: −0.14 V for 0.1 nm of its oxide, and −0.22 V for 0.7 nm (Zheng et al., IEEE Transactions on Electron Devices, 2022).", "limits": "There is no silicon channel, gate metal or fixed charge, and the layer was put at the interface by hand. The potentials have no explicit long-range electrostatics. PET-MAD's energies favour large dipoles more than r²SCAN's do, so it probably exaggerates differences between layers. The slab's free faces can set its gap. The melt's height is fixed by an assumed volume for each oxide, which the added thickness mostly repeats.", "note": "This is one small glass. Its step scatters from glass to glass by 0.6 to 1.2 V, depending on the layer, so only the mean of many is a prediction. A state's shares are as the DFT code divides it among the atoms, and another division would give other shares.", "zero_of_the_shifts": "The blank only adds HfO₂ to HfO₂, which should shift nothing, yet its vacuum step lies 0.26 ± 0.05 V from that of the stack with no layer, for an unknown cause. So the zero of these shifts is unsure by about that much, and those from the blank were mostly more negative than the measured ones. This layer's mean shift is negative from the blank and positive from the stack with no layer, so the calculation doesn't show which way it moves a threshold.", "threshold_shift_of_all_cells_V": {"mean": -0.226, "standard_error": 0.074, "cells": 128, "mean_from_the_stack_with_no_layer": 0.039}, "r2SCAN": {"vacuum_step_hafnia_less_silica_eV": -1.252, "slab_gap_eV": 2.026, "highest_filled_state_shares": {"Si": 0.0, "O": 0.95, "Hf": 0.05, "Y": 0.0, "Mo": 0.0}, "lowest_empty_state_shares": {"Si": 0.0, "O": 0.35, "Hf": 0.03, "Y": 0.01, "Mo": 0.61}, "threshold_shift_V": -0.723, "largest_force_left_eV_per_angstrom": 0.047, "dopants": {"Mo": {"effective_coordination_number": 4.01, "oxygen_bond_angstrom": 1.791, "share_of_its_oxygens_on_Si": 0.18, "share_of_its_oxygens_on_Hf": 0.35}, "Y": {"effective_coordination_number": 5.26, "oxygen_bond_angstrom": 2.264, "share_of_its_oxygens_on_Si": 0.35, "share_of_its_oxygens_on_Hf": 0.35}}, "Si_O_Si_bridges": 44, "oxygens_on_one_Si": 8, "O_O_bonds": 0}, "structure_from_the_learned_potentials": {"cell_angstrom": [10.5, 10.5, 30.0], "elements": "Si Si O O O Si O Si Si O O Si O O Si O O O O O O Si O O Si Si Si Si O O O Si O O O O Si O Si O O O O O Si O O O Si O O Si O Si O O Si O O O Si O Si O O O O O Si O Si O O O O Hf O Hf O Hf O O Hf O Hf Hf O O Hf O O O Hf O Hf O Hf O O O Hf O Hf O Hf Hf O Hf O O O O O O O O O O O O Hf O O O O Hf Hf O O Hf O O O Hf Hf Hf O Hf O O Hf O O O Y O O O O O O Mo Mo O O O O O Y O O O Mo Y O O Y Mo O O", "tags": "01101100010001111011011010111101100111011111110010010011101000001100010021211111222212222112121221111122111221211121212122121212122221222111221111111111111111111111111111", "positions_angstrom": [[5.265, 9.789, 6.23], [7.544, 5.77, 9.28], [9.096, 1.933, 20.895], [4.364, 3.748, 6.635], [10.191, 7.268, 11.975], [2.128, 4.859, 14.31], [2.082, 4.79, 7.286], [4.171, 7.804, 8.244], [0.012, 1.104, 6.957], [3.225, 9.602, 11.858], [4.382, 6.175, 7.963], [0.307, 8.926, 5.966], [2.952, 1.602, 7.44], [9.553, 2.917, 10.891], [9.219, 8.421, 11.4], [5.262, 0.677, 11.615], [8.66, 5.325, 10.385], [5.263, 8.869, 7.608], [8.473, 3.819, 13.02], [9.847, 9.788, 12.006], [6.665, 4.502, 8.756], [3.637, 8.125, 11.342], [1.769, 2.924, 9.188], [0.81, 10.486, 6.069], [10.472, 9.987, 13.516], [8.231, 9.89, 6.202], [1.021, 6.403, 12.018], [6.489, 7.091, 11.745], [2.383, 7.118, 11.534], [10.404, 1.014, 13.964], [0.596, 0.721, 8.455], [6.024, 1.36, 12.926], [0.969, 3.95, 15.072], [3.448, 6.298, 5.594], [4.139, 8.991, 5.304], [7.7, 8.168, 11.941], [3.645, 0.571, 11.329], [6.965, 2.96, 10.716], [2.056, 1.378, 8.773], [1.318, 9.198, 13.862], [9.282, 8.342, 9.786], [5.614, 9.776, 17.47], [6.528, 6.699, 10.154], [5.369, 2.914, 13.001], [9.994, 4.396, 10.336], [3.092, 1.948, 12.013], [1.498, 8.148, 5.174], [10.365, 4.466, 8.762], [8.17, 2.811, 11.778], [6.758, 9.815, 5.544], [2.825, 8.132, 7.385], [5.82, 3.444, 9.704], [8.307, 6.558, 8.055], [2.994, 7.885, 5.778], [3.974, 8.149, 9.773], [2.993, 0.6, 9.831], [4.008, 3.297, 12.181], [8.932, 0.849, 6.594], [3.085, 4.257, 13.136], [9.318, 9.075, 5.276], [3.603, 5.219, 6.855], [0.397, 2.699, 6.847], [4.455, 2.186, 7.242], [5.073, 0.924, 6.405], [4.543, 3.857, 10.705], [0.711, 5.029, 11.214], [5.297, 2.321, 8.641], [10.45, 8.149, 7.384], [1.056, 3.74, 7.955], [5.004, 7.667, 12.082], [9.045, 8.014, 8.213], [8.076, 9.159, 7.636], [2.154, 5.728, 24.766], [2.182, 4.091, 17.508], [9.15, 5.728, 24.762], [9.123, 8.635, 19.51], [9.15, 7.148, 21.001], [4.022, 6.077, 20.661], [0.114, 4.908, 18.892], [7.398, 0.765, 20.692], [9.143, 2.918, 24.822], [2.149, 0.477, 24.772], [0.401, 1.769, 24.4], [0.405, 0.516, 22.816], [9.061, 3.336, 19.406], [9.156, 9.606, 23.302], [9.155, 0.479, 24.774], [0.4, 3.242, 23.014], [3.902, 7.017, 24.398], [0.411, 6.292, 16.507], [5.668, 7.2, 20.95], [5.652, 8.167, 24.825], [7.411, 6.022, 20.691], [5.647, 0.477, 24.758], [1.905, 8.736, 19.415], [7.41, 0.51, 22.816], [2.153, 4.355, 23.294], [0.324, 7.468, 19.18], [2.279, 7.136, 20.68], [5.671, 1.859, 20.918], [5.704, 3.318, 19.434], [5.603, 9.837, 21.085], [9.147, 4.353, 23.296], [7.388, 5.764, 22.816], [0.379, 6.058, 20.676], [3.918, 0.686, 20.698], [2.197, 1.852, 21.035], [5.645, 4.357, 23.298], [2.154, 2.919, 24.823], [7.407, 4.627, 19.232], [2.152, 8.169, 24.824], [3.77, 9.752, 19.13], [2.14, 9.859, 21.147], [7.402, 2.113, 19.0], [7.406, 8.488, 23.013], [9.604, 3.522, 16.983], [5.647, 5.725, 24.776], [9.158, 9.894, 21.19], [3.89, 0.508, 22.811], [8.146, 0.742, 16.077], [5.653, 9.599, 23.295], [5.644, 2.918, 24.823], [4.435, 7.135, 18.644], [3.903, 8.484, 23.005], [9.216, 8.806, 17.357], [3.897, 1.768, 24.392], [2.297, 3.258, 19.567], [3.899, 3.232, 22.997], [5.669, 4.636, 21.144], [7.401, 7.017, 24.4], [0.405, 8.488, 23.003], [0.406, 5.765, 22.811], [7.394, 3.238, 23.003], [0.379, 0.864, 20.747], [0.405, 7.021, 24.394], [2.154, 9.605, 23.296], [3.906, 5.761, 22.814], [5.788, 8.593, 19.383], [2.164, 8.872, 17.342], [2.036, 4.611, 21.074], [7.398, 1.771, 24.394], [9.157, 8.167, 24.826], [3.954, 4.638, 19.265], [9.236, 4.599, 21.079], [4.382, 5.369, 17.123], [6.974, 8.518, 15.698], [7.231, 3.244, 15.168], [2.94, 5.712, 15.428], [3.895, 2.079, 19.188], [5.797, 5.524, 15.36], [0.459, 2.385, 19.254], [7.123, 4.938, 14.365], [8.366, 9.43, 15.943], [3.916, 8.662, 15.55], [3.714, 0.852, 16.436], [0.332, 10.019, 19.271], [6.672, 5.808, 12.723], [7.458, 9.893, 19.264], [1.839, 7.801, 15.326], [1.272, 6.088, 13.608], [8.489, 5.716, 14.979], [5.787, 0.74, 14.358], [0.53, 4.653, 17.05], [6.065, 1.661, 16.293], [5.423, 3.477, 17.395], [9.392, 9.103, 14.483], [9.386, 2.63, 14.789], [3.881, 9.72, 16.964], [7.65, 1.465, 12.586], [7.441, 7.404, 19.141]]}, "structure_after_r2SCAN": {"cell_angstrom": [10.5, 10.5, 30.0], "elements": "Si Si O O O Si O Si Si O O Si O O Si O O O O O O Si O O Si Si Si Si O O O Si O O O O Si O Si O O O O O Si O O O Si O O Si O Si O O Si O O O Si O Si O O O O O Si O Si O O O O Hf O Hf O Hf O O Hf O Hf Hf O O Hf O O O Hf O Hf O Hf O O O Hf O Hf O Hf Hf O Hf O O O O O O O O O O O O Hf O O O O Hf Hf O O Hf O O O Hf Hf Hf O Hf O O Hf O O O Y O O O O O O Mo Mo O O O O O Y O O O Mo Y O O Y Mo O O", "tags": "01101100010001111011011010111101100111011111110010010011101000001100010021211111222212222112121221111122111221211121212122121212122221222111221111111111111111111111111111", "positions_angstrom": [[5.265, 9.789, 6.23], [7.559, 5.759, 9.277], [9.177, 1.769, 20.71], [4.364, 3.748, 6.635], [10.228, 7.208, 11.937], [2.165, 4.74, 14.219], [2.082, 4.79, 7.286], [4.171, 7.804, 8.244], [0.012, 1.104, 6.957], [3.233, 9.54, 11.84], [4.382, 6.175, 7.963], [0.307, 8.926, 5.966], [2.952, 1.602, 7.44], [9.579, 2.842, 10.804], [9.251, 8.369, 11.384], [5.295, 0.576, 11.507], [8.662, 5.283, 10.383], [5.263, 8.869, 7.608], [8.528, 3.704, 12.942], [9.927, 9.734, 11.928], [6.665, 4.502, 8.756], [3.667, 8.064, 11.341], [1.777, 2.923, 9.188], [0.81, 10.486, 6.069], [10.55, 9.883, 13.44], [8.231, 9.89, 6.202], [1.05, 6.335, 11.978], [6.527, 7.05, 11.744], [2.428, 7.029, 11.502], [10.495, 0.901, 13.909], [0.596, 0.721, 8.455], [6.073, 1.233, 12.818], [1.022, 3.804, 14.953], [3.448, 6.298, 5.594], [4.139, 8.991, 5.304], [7.74, 8.126, 11.95], [3.672, 0.485, 11.271], [6.99, 2.902, 10.666], [2.056, 1.378, 8.773], [1.374, 9.067, 13.79], [9.288, 8.31, 9.777], [5.694, 9.593, 17.294], [6.552, 6.694, 10.147], [5.416, 2.784, 12.939], [9.992, 4.352, 10.324], [3.14, 1.854, 11.975], [1.498, 8.148, 5.174], [10.365, 4.466, 8.762], [8.207, 2.711, 11.697], [6.758, 9.815, 5.544], [2.825, 8.132, 7.385], [5.843, 3.429, 9.687], [8.307, 6.558, 8.055], [2.994, 7.885, 5.778], [3.999, 8.139, 9.773], [2.991, 0.551, 9.794], [4.057, 3.197, 12.132], [8.932, 0.849, 6.594], [3.128, 4.16, 13.054], [9.318, 9.075, 5.276], [3.603, 5.219, 6.855], [0.397, 2.699, 6.847], [4.455, 2.186, 7.242], [5.073, 0.924, 6.405], [4.576, 3.827, 10.692], [0.721, 4.953, 11.202], [5.297, 2.321, 8.641], [10.45, 8.149, 7.384], [1.056, 3.74, 7.955], [5.036, 7.612, 12.082], [9.045, 8.014, 8.213], [8.076, 9.159, 7.636], [2.243, 5.57, 24.581], [2.262, 3.885, 17.341], [9.239, 5.57, 24.578], [9.214, 8.459, 19.322], [9.235, 6.987, 20.816], [4.108, 5.92, 20.493], [0.224, 4.734, 18.758], [7.486, 0.597, 20.505], [9.232, 2.76, 24.637], [2.238, 0.319, 24.587], [0.49, 1.611, 24.215], [0.494, 0.358, 22.632], [9.146, 3.164, 19.232], [9.246, 9.449, 23.118], [9.244, 0.321, 24.589], [0.489, 3.084, 22.829], [3.991, 6.86, 24.214], [0.522, 6.121, 16.404], [5.759, 7.041, 20.78], [5.741, 8.01, 24.641], [7.505, 5.855, 20.509], [5.736, 0.319, 24.574], [2.006, 8.569, 19.254], [7.499, 0.352, 22.631], [2.242, 4.197, 23.11], [0.426, 7.302, 19.011], [2.37, 6.975, 20.525], [5.758, 1.697, 20.746], [5.79, 3.156, 19.271], [5.697, 9.678, 20.904], [9.236, 4.195, 23.112], [7.477, 5.606, 22.632], [0.472, 5.903, 20.514], [4.006, 0.529, 20.52], [2.285, 1.691, 20.861], [5.734, 4.2, 23.114], [2.243, 2.762, 24.638], [7.497, 4.459, 19.053], [2.241, 8.012, 24.64], [3.867, 9.602, 18.959], [2.224, 9.701, 20.966], [7.477, 1.942, 18.818], [7.496, 8.33, 22.829], [9.668, 3.367, 16.857], [5.736, 5.568, 24.592], [9.25, 9.734, 20.997], [3.979, 0.35, 22.626], [8.194, 0.578, 15.939], [5.742, 9.441, 23.11], [5.734, 2.76, 24.638], [4.485, 6.982, 18.5], [3.992, 8.326, 22.821], [9.283, 8.626, 17.182], [3.986, 1.61, 24.208], [2.38, 3.089, 19.404], [3.988, 3.074, 22.813], [5.758, 4.478, 20.96], [7.49, 6.859, 24.216], [0.494, 8.33, 22.819], [0.496, 5.607, 22.627], [7.484, 3.08, 22.819], [0.464, 0.694, 20.557], [0.494, 6.864, 24.21], [2.243, 9.448, 23.112], [3.995, 5.603, 22.63], [5.877, 8.428, 19.22], [2.253, 8.736, 17.187], [2.12, 4.45, 20.902], [7.487, 1.613, 24.21], [9.246, 8.01, 24.641], [4.029, 4.471, 19.106], [9.318, 4.438, 20.903], [4.447, 5.218, 16.986], [7.023, 8.345, 15.526], [7.282, 3.122, 15.071], [3.008, 5.568, 15.323], [3.981, 1.912, 19.014], [5.907, 5.425, 15.302], [0.546, 2.206, 19.075], [7.213, 4.829, 14.294], [8.404, 9.267, 15.794], [3.978, 8.499, 15.368], [3.796, 0.689, 16.258], [0.432, 9.85, 19.081], [6.735, 5.736, 12.676], [7.544, 9.724, 19.075], [1.9, 7.653, 15.233], [1.304, 5.985, 13.557], [8.599, 5.564, 14.914], [5.866, 0.571, 14.233], [0.614, 4.473, 16.922], [6.117, 1.506, 16.164], [5.484, 3.321, 17.24], [9.434, 8.984, 14.336], [9.428, 2.487, 14.706], [3.968, 9.555, 16.783], [7.695, 1.347, 12.465], [7.519, 7.232, 18.962]]}, "run_times": ["melt and quench of 2 cells with the learned potential PET-MAD, 64 runs (170 atoms): 2,051 to 5,493 s each on 4 vCPUs (AMD EPYC, Intel Xeon).", "r²SCAN relaxation, 128 runs (170 atoms): 131 to 1,350 s each on 16 vCPUs (AMD EPYC, Intel Xeon).", "HSE06 single point, 4 runs (170 atoms): 487 to 845 s each on 16 vCPUs (AMD EPYC, Intel Xeon)."]}